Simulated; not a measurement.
{"formula": "HfPt2Cu", "space_group": "P4/mmm", "property": "plasma frequency and Fermi velocity", "method": {"name": "r²SCAN", "program": "The DFT code and BoltzTraP2 26.3.1", "known_error": "In our tests on 28 metals, its plasma frequencies missed the measured ones by 13% in the median and were mostly too high, most of all in the magnets Fe and FeSn, at 1.7 and 2.6 times the measured."}, "notes": ["BoltzTraP2 interpolated the bands from 292 irreducible k-points. The sums over the Fermi surface are at 300 K, without spin–orbit coupling. The plasma frequency is Drude's, unscreened. All electrons are taken to have one mean free path λ, which isn't calculated. Correlations that make electrons heavier are left out."], "caution": "The crystal's structure or ground state is in some doubt; see the notes after the results.", "structure": {"cell": {"a": 3.362, "c": 5.583}, "sites": [["Hf", "1a", 0, 0, 0], ["Pt", "2h", 0.5, 0.5, 0.2615], ["Cu", "1b", 0, 0, 0.5]], "relaxed_in": "r²SCAN", "starting_structure": "a calculated one from the Alexandria database"}, "values": {"plasma_frequency_eV": 5.21, "rms_fermi_velocity_1e5_m_per_s": 8.43, "resistivity_times_mean_free_path_1e-16_ohm_m2": 15.5, "lowest_plasma_frequency_eV": 3.43, "highest_plasma_frequency_eV": 5.9, "resistivity_times_mean_free_path_along_best_axis_1e-16_ohm_m2": 11.9, "resistivity_times_mean_free_path_along_worst_axis_1e-16_ohm_m2": 38.6}, "ground_state": {"method": "r²SCAN", "program": "dft", "energy_above_hull_meV_per_atom": 37, "magnetic_order": "none"}, "notes_on_the_results": {"notes": ["The plasma frequency is 5.90 eV in the ab plane and 3.43 along c, with a root mean square of 5.21. On their own k-mesh, these sums have 0.23 states per eV and atom at the Fermi level.", "The resistivity times λ is 11.9 × 10⁻¹⁶ Ω m² in the ab plane and 38.6 along c, with a harmonic mean of 15.5.", "The remaining notes are on the crystal's structure and ground state.", "The crystal lies 37 meV per atom above another structure of this formula, one from OQMD in space group I4/mmm."]}, "run_times": {"this_property": ["r²SCAN single point with band energies, 3 runs (4 atoms, 640 k-points): from 8 s (bands at 126 k-points) to 21 s (bands at 320 k-points) on 4 vCPUs (Intel Xeon), summing to 39 s.", "BoltzTraP2, band interpolation and Boltzmann transport, 2 runs (4 atoms): 9 s (2 bands, 126 irreducible k-points) and 15 s (3 bands, 292 irreducible k-points) on 4 vCPUs (Intel Xeon).", "Together these used 4.2 vCPU-minutes."]}}